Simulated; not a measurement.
{"formula": "C8H10Cl2O4Pb2", "space_group": "P2_1/c", "property": "band gap under pressure", "method": {"name": "r²SCAN+rVV10, from cells of slightly less and more volume with the shape and atoms relaxed, at 0 K", "program": "dft", "known_error": "In our tests of r²SCAN on nine mostly stiff crystals without moments, the gap's dE/d ln V was on average 1.0 eV from the measured one and its dE/dP 7 meV per GPa, though a soft crystal's error per GPa can be many times that."}, "notes": ["The slopes leave out spin–orbit coupling, which can change them.", "The remaining notes are on the crystal's structure and ground state.", "The gap in r²SCAN+rVV10 is typically 20 to 30% too narrow, by our tests.", "With spin–orbit coupling a gap in r²SCAN+rVV10 is usually too narrow, so it needn't be nearer the real one than the gap without."], "caution": "Some of these results are doubtful; see the notes after them.", "values": {"gap_slope_with_pressure_meV_per_GPa": 16.8, "gap_slope_with_log_volume_eV": -0.38, "least_direct_gap_slope_with_log_volume_eV": -0.38, "hydrostatic_bulk_modulus_GPa": 22.9}, "structure": {"cell": {"a": 9.737, "b": 8.886, "c": 6.57, "beta": 96.23}, "sites": [["Pb", "4e", 0.0629, 0.1234, 0.2559], ["H", "4e", 0.2901, 0.579, 0.6533], ["H", "4e", 0.3567, 0.6049, 0.3072], ["H", "4e", 0.3726, 0.099, 0.1817], ["H", "4e", 0.4801, 0.0995, 0.6444], ["H", "4e", 0.4897, 0.2053, 0.8715], ["C", "4e", 0.2294, 0.0841, 0.7961], ["C", "4e", 0.3632, 0.0079, 0.8776], ["C", "4e", 0.3765, 0.5123, 0.6101], ["C", "4e", 0.4888, 0.0901, 0.8111], ["O", "4e", 0.1212, 0.0637, 0.8892], ["O", "4e", 0.226, 0.1673, 0.6409], ["Cl", "4e", 0.1353, 0.679, 0.9631]], "relaxed_in": "r²SCAN+rVV10", "starting_structure": "a measured one from the Crystallography Open Database"}, "ground_state": {"method": "r²SCAN+rVV10", "program": "dft", "energy_above_hull_meV_per_atom": 88, "band_gap_eV": 4.13, "band_gap_with_spin_orbit_eV": 3.55, "magnetic_order": "none"}, "notes_on_the_results": {"notes": ["With 2% less and more volume (steps of 0.02 in ln V), and the shape and atoms relaxed, the pressure changes by +0.50 and −0.41 GPa, which is a bulk modulus of 22.9 GPa. Each 1% of volume changes a by 0.26%, b by 0.39% and c by 0.40%, and the angles too.", "The r²SCAN+rVV10 gap changes by +11 meV when squeezed and by −4 meV when stretched, so dE/d ln V is −0.38 eV and dE/dP is 16.8 meV per GPa. The two sides differ, so that slope is rough.", "The gap stays direct, so the least direct gap has nearly the same slope.", "A slope of under 1 eV in the volume is within the method's error, so even its sign is unsure."]}, "run_times": {"this_property": ["r²SCAN+rVV10 relaxation in a fixed cell, 9 runs (52 atoms, 72 k-points): from 24 s (1 step) to 63 s (7 steps) on 16 vCPUs (AMD EPYC), summing to 7.0 min.", "r²SCAN+rVV10 single point with band energies, 3 runs (52 atoms, bands at 47 k-points): from 16 s to 22 s (both of those: 16 k-points) on 16 vCPUs (AMD EPYC), summing to 55 s.", "Together these used 2.1 vCPU-hours."]}}